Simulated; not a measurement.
{"formula": "Zr4Ru2In5", "space_group": "P2/m", "property": "optical response and colour of a metal", "method": {"name": "r²SCAN", "program": "dft", "known_error": "In our tests on 21 metals, its reflectance near 633 nm missed the measured one by 4 percentage points in the median, but by 19 to 28 in copper, TiN and AuAl₂, and in an earlier test by 38 in VN."}, "notes": ["The spectrum is that of independent particles, without local fields or spin–orbit coupling. The free electrons' damping isn't calculated, but taken as 0.1 eV. The transitions between bands are smeared by 0.1 eV, and their lifetimes, which would smooth peaks and dips, are left out.", "A reflectance is a flat surface's at normal incidence, and the colour is that of its mirror reflection in daylight. They and ε are means over polarisations. The film is free-standing and has that mean ε, and the sunlight is AM1.5G. The sphere is far smaller than the wavelength, and a value for a range is a mean over photon energy. The dip is the lowest clear local minimum from 390 to 750 nm, and its place is only rough.", "The lowest plasmon is taken as the first energy at which ε₁ rises through zero with an ε₂ under 2, or under 5 if that zero is sharp. The strongest peak of energy loss can lie far higher. Over 8 eV ε₁ often grazes zero, so the plasmon can be many eV wide, and another zero could have counted. Its energy hasn't been tested against measurement."], "values": {"unscreened_plasma_energy_of_free_electrons_eV": 3.02, "least_unscreened_plasma_energy_over_polarisations_eV": 2.43, "polarisation_of_plasmon_and_onset": "in the direction in which the crystal conducts best", "lowest_plasmon_eV": 13.96, "interband_onset_eV": null, "reflectance_percent": {"450 nm": 50, "550 nm": 54, "633 nm": 55, "650 nm": 56}, "permittivity_at_633_nm": {"ε1": 0.4, "ε2": 23}, "dip_in_reflectance": {"wavelength_nm": 420, "reflectance_percent": 49}, "interband_ε2": {"0.5 eV": 66, "0.75 eV": 44, "1 eV": 40, "1.25 eV": 36, "1.5 eV": 31, "2 eV": 22, "3 eV": 16, "5 eV": 11}, "colour_CIELAB": {"L*": 79, "a*": -1, "b*": 4, "C*": 4}, "sunlight_absorbed_by_an_opaque_piece_percent": 42, "daylight_through_a_10_nm_film_percent": 21, "width_of_hyperbolic_range_eV": 0.0, "absorption_of_a_small_sphere_in_water_um2_per_um3": {"400 to 700 nm": 13, "700 to 1350 nm": 4.2}, "mean_interband_ε2_from_800_to_2500_nm": 41}, "structure": {"cell": {"a": 7.627, "b": 3.271, "c": 9.381, "beta": 94.06}, "sites": [["Zr", "2m", 0.2913, 0, 0.5605], ["Zr", "2m", 0.316, 0, 0.1469], ["Ru", "2n", 0.4177, 0.5, 0.3576], ["In", "1b", 0, 0.5, 0], ["In", "2n", 0.0382, 0.5, 0.3297], ["In", "2n", 0.3387, 0.5, 0.8579]], "relaxed_in": "r²SCAN", "starting_structure": "a calculated one, made by putting other elements into a structure from the Materials Project or the Crystallography Open Database and relaxing it with the learned potential PET-OMat"}, "ground_state": {"method": "r²SCAN", "program": "dft", "energy_above_hull_meV_per_atom": 23, "magnetic_order": "none"}, "notes_on_the_results": {"notes": ["The free electrons' plasma energy is 3.02 eV (3.5 along b, 3.0 at 16° from c and 2.4 at 12° from a). The plasmon is given for light polarised in the direction in which the crystal conducts best. That polarisation's ε₁ first rises through zero at 0.70 eV, but with an ε₂ of 53 that is too damped to count as a plasmon. The lowest zero that is sharp, or has little loss, is the plasmon at 13.96 eV.", "For light polarised in the direction in which the crystal conducts best, the ε₂ of the transitions between bands is already over 1 at 0.3 eV, the lowest energy that is looked at, so no onset is given. A clear window, in which it stays under 1 just above the plasmon, is looked for only where the plasmon lies under 5 eV.", "At 633 nm, by axis, ε is −2.8 + 23i along b, 1.7 + 22i at 15° from c and 2.4 + 22i at 19° from a. Depending on the polarisation, the reflectance runs from 53 to 58%, a contrast of 6 points by the unrounded values.", "The absorption of a small sphere of it in water has no strong, clear peak between 0.5 and 5 eV, but rises to 46 μm² per μm³ by 5 eV. The sphere's plasmon needs ε₁ near −3.5 and a small ε₂.", "From 1.12 eV to 2.95 eV, ε₁ is negative for one polarisation and positive for another, and that is the widest of several such stretches. But to count as hyperbolic it has to be larger in size than ε₂ in both, and no such range is 0.05 eV wide. Within that stretch it comes nearest at 1.68 eV, where ε is −6.6 + 29i along b and 7.0 + 29i at 16° from a."]}, "run_times": {"this_property": ["r²SCAN single point with independent-particle optics (11 atoms, 264 k-points, 132-point k-mesh for the optics, 171 bands, k·p interpolation between the k-points): 50 s on 16 vCPUs (AMD EPYC)."]}}